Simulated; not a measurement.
{"property": "capture of carriers at a defect's level", "host": "α-Al₂O₃", "formula": "Al2O3", "space_group": "R-3c", "defect": "Bi on a site of Al", "symbol": "Bi_Al", "level": "(0/-1)", "series": ["Capture at the levels of Bi_Al in α-Al₂O₃", "Capture at the (0/-1) level of Bi_Al in α-Al₂O₃, alone and with a neighbouring defect", "Capture at the (0/-1) level of defects on a site of Al in α-Al₂O₃", "Capture at the (0/-1) level of Bi on a cation's site, in several hosts"], "method": "Every value is calculated by DFT, and not measured, in our plane-wave PAW DFT code. Each is under its method's name: the screened hybrid HSE06; DD-r²SCAN, which is r²SCAN with a share of 1/ε∞ = 0.322 of unscreened exact exchange; the middle-range hybrid HISS; or plain r²SCAN, whose gap is too narrow. The cell has 190 sites, on r²SCAN's lattice, with one mean-value k-point and smooth cutoffs centred on 510 eV (HSE06 and HISS) and 540 eV (DD-r²SCAN and r²SCAN). Each charge's start came from a search of many sites, shapes and spins in r²SCAN and HSE06. HSE06 relaxed those starts. To find two states that a downhill path joins, one charge's structure is then given the other charge and relaxed. Each method relaxed both states at those spins, and followed each along the line through the minima, with closed shells kept unpolarised. Lower electronic states were searched for at both minima's structures, and not at the other points. The points take a looser SCF tolerance than the default, which moved a test's energy by under 0.2 meV. Where the carrier leaves its orbital on the defect, the difference of the two curves is extended as a straight line. Levels have Kumagai and Oba's correction (Phys. Rev. B 89, 195205), and count from that method's own band edges. The ions beyond the cell are added, as a second vibration that a point charge displaces, to the relaxation energies, Huang–Rhys factors, light, barriers and cross-sections. Cross-sections follow Alkauskas, Yan and Van de Walle (Phys. Rev. B 90, 075202), on each method's anharmonic curves. All take HSE06's electron–phonon coupling with the bands within 26 meV of the edge, uncorrected for the cell's charge, and a point charge's Sommerfeld factor at HSE06's harmonic mean mass. That analysis is by our own code. There is no spin–orbit coupling, dispersion term, vibrational entropy or narrowing of the gap by vibrations.", "lab_check": {"result": "This kind missed most of the marks that were set before it was compared with measurements. Only its levels passed. The figures are HSE06's, mostly for Si, Ge and GaN, and no gate oxide or silicon nitride was checked.", "levels": "Passed in HSE06 and DD-r²SCAN, and missed in the other two. 55 of 57 were found, and missed by 0.13 eV on average (10% of the gap), and by up to 0.67. DD-r²SCAN's missed by 0.13, HISS's by 0.18 and r²SCAN's by 0.28. Differences within a host missed by 0.14 eV, which is 90% of their mean size, though those over 0.2 eV had the right sign in 93% of pairs. The only three in oxides (Ga₂O₃ and ZnO) were all about 0.4 eV too shallow (34 to 71% of their depth). HSE06's gaps of GaN and AlN are 8% too narrow, and the other hybrids' 5 to 16% too wide. Oxides' gaps may be further off.", "relaxation_energies": "Missed. 20 were too large by 0.17 eV on average (53% of the measured mean), as an offset and not a factor, and the other hybrids' were larger still. In GaN about 0.07 eV of that comes from how the measured ones are defined. Changes within a host were good to 28%, and those over 0.1 eV had the right sign in 96% of pairs. Ten phonon energies were 37% too low, largely as they leave out the ions beyond the cell.", "light": "Missed. All 16 energies were too low, by 0.45 eV on average (17%; DD-r²SCAN's missed by 12% and HISS's by 11%) and by up to 1.3 in ZnO, though changes over 0.2 eV within a host all had the right sign. Ten widths in GaN were within 11% on average, but their order was unreliable.", "cross_sections": "Missed badly. 30 of 44 got a value. The 16 that release under three times their relaxation energy were off by a median factor of 10, and by up to 10⁵. The other 14 were off by a median factor of about 6,000, and by up to 10¹⁰ or more, nearly all too low, as were all 7 at attractive centres.", "barriers": "Missed. The cross-sections' own had a value for only 11, which missed by 0.02 eV on average, or as much as their size. Of the 16 classical barriers on the curves, 8 were under 0.1 eV, and the rest were 0.12 to 2.3 eV. So a high barrier or a small cross-section here doesn't show that the real capture is slow."}, "known_error": "A random sample, of 69 levels of 25 defects, was repeated in HSE06 in a cell about twice as large, at one k-point. In gaps over 2 eV the levels moved by 0.3% of the gap on average, the relaxation energies by 1.5% of their mean and the barriers by 5% of theirs. In narrower gaps those were 1.3%, 7% and 27%, the last mostly in a few cases. Cross-sections typically moved under twofold, but at worst by over 10⁵ (in Ge). By the later, fuller set of those repeats, about one in nine distances between the minima, and one in seven Huang–Rhys factors, moved by 10% or more. Searching 26 crossings in all coordinates changed their barriers by about 20% of their mean, and lowered 5 by over 0.1 eV. In a small cell, VASP's HSE06 repeated 172 sums of the two relaxation energies to 0.3% of their mean in the wider gaps, and to 0.5% in the narrower. In one more it ended in another electronic state, and was 55% higher. A barrier that rests on an extended curve is rough. Searching 47 defects again, with three times the random moves, found a state that was over 0.1 eV lower at 5 of their 154 stable charges (3%), all in oxides.", "definitions": "Q is the mass-weighted distance along the straight line from the higher charge's minimum (x = 0) to the lower's (x = 1). A charge's relaxation energy is its energy at the other's structure above its own minimum. Its phonon energy is from the cell's curvature along Q about that minimum, and its Huang–Rhys factor counts the phonons in its relaxation. A barrier on the curves is the least classical energy at which the two states meet, with the carrier at its band's edge. Tunnelling or a crossing off the line can make a real activation energy far lower, and a repulsive centre's field adds to it. Marcus's is (released − λ)²/4λ, for the mean relaxation energy λ, where the two are within twofold. A capture is inverted if it releases more than the final charge's relaxation energy. Light's energies are vertical ones, between the level and that band's edge. They're given where they lie in the gap and both charges keep the carrier on the defect, and don't show that it glows. A width is at half height, for a Gaussian. It takes one vibration along the line for all those in the cell, and so is narrower than they would give wherever soft and stiff ones both take part. A cross-section is for direct capture by many phonons alone, into one final structure, and is the coefficient over √(3kT/m), with the density-of-states mass. It leaves out capture through excited or hydrogen-like states, other vibrations, Auger capture and light, so a real one can be far larger. The carrier is taken to be in its band, though many oxides trap holes by themselves. A host's atom between the sites, with an empty site beside it, has sometimes just swung aside by about 1 Å, with its bonds whole. A small v is a vacancy.", "band_gap_eV": {"HSE06": 8.11, "DD-r²SCAN": 10.15, "HISS": 9.45, "r²SCAN": 7.15}, "level_above_valence_band_eV": {"HSE06": 7.04, "DD-r²SCAN": 8.08, "HISS": 7.72, "r²SCAN": 6.29}, "distance_between_the_minima_u½Å": {"HSE06": 3.68, "DD-r²SCAN": 3.93, "HISS": 3.86, "r²SCAN": 3.57}, "longest_move_of_an_atom_Å": {"HSE06": 0.23, "DD-r²SCAN": 0.25, "HISS": 0.24, "r²SCAN": 0.22}, "part_of_each_relaxation_energy_from_ions_beyond_the_cell_eV": 0.39, "states": [{"charge": 0, "net_spin_μB": 0, "structure_in_HSE06": "One Bi lies 0.36 Å from a 6-fold site of Al, with 6 O at 2.14 to 2.33 Å.", "relaxation_energy_eV": {"HSE06": 1.54, "DD-r²SCAN": 1.64, "HISS": 1.63, "r²SCAN": 1.52}, "phonon_energy_meV": {"HSE06": 29, "DD-r²SCAN": 29, "HISS": 29, "r²SCAN": 29}, "Huang_Rhys_factor": {"HSE06": 43.0, "DD-r²SCAN": 47.0, "HISS": 47.0, "r²SCAN": 42.0}}, {"charge": -1, "net_spin_μB": 1, "structure_in_HSE06": "One Bi lies 0.60 Å from a 6-fold site of Al, with 6 O at 2.14 to 2.60 Å.", "relaxation_is_a_rough_one_from_an_extended_curve_in": "r²SCAN", "relaxation_energy_eV": {"HSE06": 1.55, "DD-r²SCAN": 1.73, "HISS": 1.71, "r²SCAN": 1.5}, "phonon_energy_meV": {"HSE06": 26, "DD-r²SCAN": 26, "HISS": 26, "r²SCAN": 27}, "Huang_Rhys_factor": {"HSE06": 48.0, "DD-r²SCAN": 56.0, "HISS": 54.0, "r²SCAN": 45.0}}], "electron_capture": {"reaction": "Bi_Al(0) + e⁻ → Bi_Al(-1)", "centre": "neutral", "energy_released_eV": {"HSE06": 1.07, "DD-r²SCAN": 2.07, "HISS": 1.73, "r²SCAN": 0.86}, "barrier_rests_on_an_extended_curve_in": "DD-r²SCAN and r²SCAN", "barrier_on_the_curves_eV": {"HSE06": 0.04, "DD-r²SCAN": 0.02, "HISS": 0.0, "r²SCAN": 0.07}, "Marcus's_barrier_eV": {"HSE06": 0.04, "DD-r²SCAN": 0.02, "HISS": 0.0, "r²SCAN": 0.07}, "emitted_light_eV": {"DD-r²SCAN": 0.33}, "absorbed_light_that_frees_the_carrier_eV": {"HSE06": 2.61, "DD-r²SCAN": 3.71, "HISS": 3.36, "r²SCAN": 2.37}, "doubts_on_the_cross_section": "With the coupling at Bi_Al(0) instead, HSE06 gives 7.2e-16 cm².", "direct_multiphonon_cross_section_at_300_K_cm²": {"HSE06": 3.8e-18, "DD-r²SCAN": 1e-17, "HISS": 1.5e-17, "r²SCAN": 1.1e-18}, "its_range_among_the_hybrids_in_decades": 0.6, "in_HSE06": {"coupling_eV_per_u½Å": 0.001, "coupling_taken_at": "Bi_Al(-1)", "Sommerfeld_factor_at_300_K": 1.0, "coefficient_at_300_K_cm³_per_s": 7.2e-11, "cross_section_cm²": {"150 K": 4.5e-18, "450 K": 3.5e-18}, "its_activation_energy_near_300_K_eV": -0.01}}, "hole_capture": {"reaction": "Bi_Al(-1) + h⁺ → Bi_Al(0)", "centre": "attractive", "energy_released_eV": {"HSE06": 7.04, "DD-r²SCAN": 8.08, "HISS": 7.72, "r²SCAN": 6.29}, "barrier_on_the_curves_eV": {"HSE06": "over 2.5", "DD-r²SCAN": "over 2.5", "HISS": "over 2.5", "r²SCAN": "over 2.5"}, "Marcus's_barrier_eV": {"HSE06": "over 2.5", "DD-r²SCAN": "over 2.5", "HISS": "over 2.5", "r²SCAN": "over 2.5"}, "emitted_light_eV": {"HSE06": 5.5, "DD-r²SCAN": 6.44, "HISS": 6.08, "r²SCAN": 4.78}, "its_width_at_0_K_eV": {"HSE06": 0.62, "DD-r²SCAN": 0.63, "HISS": 0.63, "r²SCAN": 0.62}, "absorbed_light_that_frees_the_carrier_eV": {"DD-r²SCAN": 9.81, "HISS": 9.43}, "doubts_on_the_cross_section": "In HSE06 the capture releases over three times its relaxation energy, where one vibration gives far too little, and other routes usually take over. An attractive centre often captures much faster through its hydrogen-like states.", "direct_multiphonon_cross_section_at_300_K_cm²": {"HSE06": "under 1e-24", "DD-r²SCAN": "under 1e-24", "HISS": "under 1e-24", "r²SCAN": "under 1e-24"}, "in_HSE06": {"coupling_eV_per_u½Å": 0.0036, "coupling_taken_at": "Bi_Al(0)", "Sommerfeld_factor_at_300_K": 15.0}}, "agreement_between_methods": {"the_level_lies": {"in the gap's upper half": "HSE06, DD-r²SCAN, HISS and r²SCAN"}, "the_lower_barrier_on_the_curves_is": {"the electron's": "HSE06, DD-r²SCAN, HISS and r²SCAN"}, "the_electron's_capture_is": {"not inverted": "HSE06 and r²SCAN", "inverted": "DD-r²SCAN and HISS"}, "the_hole's_capture_is": {"inverted": "HSE06, DD-r²SCAN, HISS and r²SCAN"}, "range_of_λ_among_the_hybrids_as_percent_of_its_mean": 9}, "atoms_in_HSE06": {"orbital_that_takes_the_carrier": "By Löwdin's projections at x = 0.5 and one k-point, which can make like atoms differ, it has 63% on Bi1 (mostly p), and 1% on the half of the atoms that is furthest from the defect.", "bonds_and_near_distances_that_change_most_Å_from_0_to_-1": ["O4–Bi1 2.331 → 2.604", "O5–Bi1 2.331 → 2.604", "O6–Bi1 2.331 → 2.604", "O8–Al3 2.048 → 1.977", "Al1–O7 2.048 → 1.977", "Al2–O9 2.048 → 1.977"], "columns": "atom | place at x = 0, in Å from the defect's middle | move to x = 1, in Å | moments at x = 0 and 1, in μB | Bader charges likewise", "nearest_atoms": ["Bi1 | 0.00 0.00 0.00 | 0.00 0.00 0.23 | 0.00 0.51 | 2.03 1.42", "O1 | -0.94 1.85 0.51 | -0.02 0.04 -0.02 | 0.00 0.02 | -1.63 -1.64", "O2 | -1.14 -1.74 0.51 | -0.02 -0.04 -0.02 | 0.00 0.02 | -1.63 -1.64", "O3 | 2.08 -0.11 0.51 | 0.04 0.00 -0.02 | 0.00 0.02 | -1.63 -1.64", "O4 | -1.53 -0.06 -1.75 | -0.06 -0.01 -0.08 | 0.00 0.05 | -1.64 -1.69", "O5 | 0.72 1.36 -1.75 | 0.02 0.05 -0.08 | 0.00 0.05 | -1.64 -1.69", "O6 | 0.81 -1.30 -1.75 | 0.03 -0.05 -0.08 | 0.00 0.05 | -1.64 -1.69", "O7 | -1.63 0.10 2.58 | -0.07 0.00 0.05 | 0.00 0.04 | -1.72 -1.74", "O8 | 0.73 -1.47 2.58 | 0.03 -0.06 0.05 | 0.00 0.04 | -1.72 -1.74", "O9 | 0.91 1.36 2.58 | 0.03 0.06 0.05 | 0.00 0.04 | -1.72 -1.74", "Al1 | -2.38 1.40 3.99 | 0.00 -0.01 -0.01 | 0.00 0.00 | 2.59 2.59", "Al2 | 2.40 1.36 3.99 | -0.01 0.01 -0.01 | 0.00 0.00 | 2.59 2.58", "Al3 | -0.02 -2.76 3.99 | 0.01 0.01 -0.01 | 0.00 0.00 | 2.59 2.59"]}, "curves_in_HSE06": {"columns": "x | Q in u½Å | the cell's energy in eV above its own minimum, of Bi_Al(0) | of Bi_Al(-1). Brackets mark a point that the curve leaves out, as one charge's electrons are changing their state there or before it, and a dash one that wasn't obtained.", "points": ["-1.23 | -4.55 | 2.632 | –", "-0.94 | -3.46 | 1.427 | –", "-0.64 | -2.36 | 0.624 | –", "-0.33 | -1.23 | 0.159 | (1.715)", "0.00 | 0.00 | 0.000 | 1.151", "0.25 | 0.92 | 0.080 | 0.648", "0.50 | 1.84 | 0.308 | 0.284", "0.75 | 2.76 | 0.666 | 0.070", "1.00 | 3.68 | 1.142 | 0.000", "1.35 | 4.98 | 1.995 | 0.133", "1.75 | 6.45 | 3.192 | 0.592", "2.16 | 7.96 | 4.674 | 1.396", "2.60 | 9.56 | 6.501 | 2.602"]}, "host_crystal": {"primitive_cell_Å": ["-4.7596 0.0000 0.0000", "2.3798 -4.1219 0.0000", "-2.3798 1.3740 4.3321"], "supercell_matrix": [[-2, -3, -1], [0, 2, -1], [3, 0, -1]], "nearest_image_Å": 12.7, "means_over_directions_in_r²SCAN": {"optical_permittivity": 3.1, "static_permittivity": 10.1, "mean_longitudinal_optical_phonon_meV": 108}, "masses_of_one_band_and_valley_in_HSE06": {"electron": {"density_of_states": 0.38, "harmonic_mean": 0.38}, "hole": {"density_of_states": 2.1, "harmonic_mean": 0.9}}}, "run_times": ["HSE06 relaxation and search for lower electronic states in our DFT code, 3 runs (190 atoms): 19 to 22 s each on one H100.", "HSE06 in our DFT code: both charges' relaxations, the points of both curves, and the searches for lower electronic states (190 atoms): 138 s on one H100.", "HSE06 relaxation of the perfect supercell, and band edges in the primitive cell, in our DFT code (190 atoms): 22 s on one H200.", "HSE06 electron–phonon couplings with the band edges in our DFT code (190 atoms): 109 s on one H100.", "DD-r²SCAN in our DFT code: both charges' relaxations, the points of both curves, and the searches for lower electronic states (190 atoms): 168 s on one H100.", "DD-r²SCAN relaxation of the perfect supercell, and band edges in the primitive cell, in our DFT code (190 atoms): 14 s on one H200.", "HISS in our DFT code: both charges' relaxations, the points of both curves, and the searches for lower electronic states (190 atoms): 197 s on one H100.", "HISS relaxation of the perfect supercell, and band edges in the primitive cell, in our DFT code (190 atoms): 28 s on one H200.", "r²SCAN in our DFT code: both charges' relaxations, the points of both curves, and the searches for lower electronic states (190 atoms): 519 s on 32 vCPUs (Intel Xeon 6975P-C).", "r²SCAN relaxation of the perfect supercell, and band edges in the primitive cell, in our DFT code (190 atoms): 12 s on 32 vCPUs (AMD EPYC)."]}